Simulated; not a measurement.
{"formula": "Ho3Pt", "space_group": "Pnma", "property": "surface energy and work function", "of": {"face": "(0 1 0)", "termination": "Ho, with HoPt at 1.80 Å beneath it as cut"}, "method": {"name": "r²SCAN on a slab", "program": "our DFT code", "known_error": "In our r²SCAN tests on four faces of Fe and Ni, work functions were 0.25 to 1.0 eV too low, and Fe's mean surface energy matched measurement; other magnets' are untested."}, "notes": ["The slab was started in the crystal's magnetic order, and no other was tried at the face.", "The surface stress is rough: in our test on one face of a metal, it went from 0.8 to 1.9 N/m with the mesh and the thickness.", "The cut breaks 31.2 Ho–Ho (3.51 to 3.65 Å) and 8.9 Ho–Pt (3.36 Å) bonds per nm², for the two new faces together.", "The slab is bare and stoichiometric. A learned potential (PET-OMat) chose its cut and starting positions, from which r²SCAN relaxed it. A reconstruction may have been missed, and no other thickness was tried.", "The values leave out spin–orbit coupling.", "The remaining notes are on the crystal's structure and ground state.", "Ho is calculated as trivalent, with its 4f electrons held in the core, so their moment and levels are left out. Its PAW file is pslibrary's, regenerated with an added f projector that was set by agreement with VASP.", "The ground state's values with spin–orbit coupling are our DFT code's without it, plus the changes that VASP finds in r²SCAN, since our DFT code can't add it with our PAW files that hold 4f electrons in the core."], "caution": "The crystal's structure or ground state is in some doubt; see the notes after the results.", "structure": {"cell": {"a": 6.99, "b": 9.566, "c": 6.412}, "sites": [["Ho", "4c", 0.0271, 0.25, 0.1336], ["Ho", "8d", 0.1754, 0.0622, 0.6802], ["Pt", "4c", 0.3846, 0.25, 0.9482]], "relaxed_in": "r²SCAN", "starting_structure": "a calculated one from the Materials Project", "slab": {"atoms": 32, "thickness_A": 19.1, "surface_cell": {"a": 6.41, "b": 6.99, "gamma": 90.0}}}, "values": {"surface_energy_J_per_m2": 1.09, "work_function_eV": 2.93, "tensile_surface_stress_averaged_over_directions_N_per_m": 0.2, "outer_atoms_move_out_from_slab_middle_A": {"Ho": -0.21}}, "ground_state": {"method": "r²SCAN", "program": "our DFT code", "energy_above_hull_meV_per_atom": 3, "magnetic_order_without_4f_moments": "ferromagnetic", "kind_of_order_is_decided_in_this_method": false}, "notes_on_the_results": {"notes": ["The remaining notes are on the crystal's structure and ground state.", "The magnetic order is undecided, since the lowest states are too close to rank with confidence. DFT often gives a metal weak moments, outside its 4f shells, that the real one lacks, so this one's may not be real. In the real crystal, ordered 4f spins can induce such weak moments, and set their order.", "Its lanthanide's own metal may have a lower magnetic order or stacking than we have counted, which could raise the energy above the hull slightly."]}, "run_times": {"this_property": ["The learned potential PET-OMat, first guess at the structure, which DFT may not use (16 atoms): 8 s on 4 vCPUs (Intel Xeon).", "The learned potential PET-OMat, screening and relaxations of candidate slabs, 3 runs (at most 96 atoms): from 36 s (1 face) to 2.5 min (14 faces) on 16 vCPUs (AMD EPYC), summing to 4.2 min.", "Our DFT code, r²SCAN relaxation in a fixed cell, 3 runs (32 atoms, spin-polarised, cell with vacuum): from 4.8 min (24 k-points, 5 steps) to 25 min (24 k-points, 10 steps) on 16 vCPUs (Intel Xeon), summing to 35 min.", "Our DFT code, r²SCAN single point, 6 runs (spin-polarised): from 2.5 min (16 atoms, 504 k-points) to 10 min (32 atoms, 72 k-points, cell with vacuum) on 16 vCPUs (Intel Xeon), summing to 39 min.", "Together these used 21 vCPU-hours.", "These runs were for 3 cuts of its faces together."]}}